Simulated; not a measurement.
{"formula": "AgMnCl4", "space_group": "C2/c", "property": "electric field gradients and quadrupole couplings", "method": {"name": "r²SCAN+U+rVV10 (U = 1.7 eV on Mn)", "program": "dft", "known_error": "In our tests on 74 crystals, none a known magnet or with a U, 83 quadrupole couplings lay typically 10% from the measured ones, but small ones can be far off, and in four salts with nearly degenerate d orbitals Fe's Mössbauer splittings were mostly 1.6 to 3 times too large."}, "notes": ["The gradients are for atoms at rest. Vzz is the tensor's principal value of largest size. A coupling is the size of eQVzz/h, for the isotope's tabulated quadrupole moment Q (Stone, IAEA, INDC(NDS)-0833, 2021). A site's number counts its element's sites in the structure's order.", "The gradients are those of the magnetic state, whose order, uneven filling of the orbitals or slight distortion can give a site a gradient or an asymmetry that the structure's symmetry forbids. Where it makes a site's atoms differ, the largest is given. An NQR line leaves out the hyperfine field of that order, which would split it.", "The remaining notes are on the crystal's structure and ground state.", "In our tests on five chlorides and bromides, the gap in r²SCAN with a U was up to 1.5 eV too narrow.", "r²SCAN+U+rVV10 can choose the wrong magnetic order, or give one to a crystal that really has none."], "caution": "The crystal's structure or ground state is in some doubt; see the notes after the results.", "values": {"sites": {"Ag": {"Vzz_1e21_V_per_m2": -3.58, "asymmetry": 0.58}, "Mn": {"Vzz_1e21_V_per_m2": 1.76, "asymmetry": 0.65, "isotope": "55Mn", "quadrupole_coupling_size_MHz": 14.0, "highest_NQR_line_MHz": 3.94}, "Cl1": {"Vzz_1e21_V_per_m2": 13.2, "asymmetry": 0.41, "Vzz_axis": "towards a neighbouring Mn", "isotope": "35Cl", "quadrupole_coupling_size_MHz": 26.1, "highest_NQR_line_MHz": 13.4}, "Cl2": {"Vzz_1e21_V_per_m2": 12.1, "asymmetry": 0.36, "Vzz_axis": "towards a neighbouring Mn", "isotope": "35Cl", "quadrupole_coupling_size_MHz": 23.8, "highest_NQR_line_MHz": 12.2}}}, "structure": {"cell": {"a": 15.258, "b": 3.704, "c": 11.588, "beta": 123.05}, "sites": [["Ag", "4e", 0, 0.2098, 0.25], ["Mn", "4c", 0.25, 0.25, 0], ["Cl", "8f", 0.0841, 0.2524, 0.9596], ["Cl", "8f", 0.1987, 0.3249, 0.3278]], "relaxed_in": "r²SCAN+U+rVV10 (U = 1.7 eV on Mn)", "starting_structure": "a calculated one from the Alexandria database"}, "ground_state": {"method": "r²SCAN+U+rVV10", "program": "dft", "energy_above_hull_meV_per_atom": 38, "magnetic_order": "antiferromagnetic"}, "notes_on_the_results": {"notes": ["By Löwdin's projections, Cl1's p orbital along the axis of Vzz holds 1.69 electrons, and the two across it 1.90 each on average; Cl2's p orbital along the axis of Vzz holds 1.70 electrons, and the two across it 1.90 each on average. These counts move charge from anions to cations, so they compare only between sites with like neighbours, and to about 0.03 electron. In our tests such counts followed large changes of a gradient, but not always those of about 10%.", "The remaining notes are on the crystal's structure and ground state.", "The electrons with a U may settle in several states, and this is the lowest that a search found in this cell."]}, "run_times": {"this_property": ["r²SCAN+U+rVV10 single point with electric field gradients (24 atoms, 216 k-points, spin-polarised): 2.3 min on 16 vCPUs (Intel Xeon).", "r²SCAN+U+rVV10 single point (24 atoms, 216 k-points, spin-polarised): 4.0 min on 16 vCPUs (Intel Xeon).", "Together these used 1.7 vCPU-hours."]}}